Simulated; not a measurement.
{"formula": "Sr4SnO6", "space_group": "R-3c", "property": "Seebeck coefficient against doping and temperature", "of": {"carriers": "electrons"}, "method": {"name": "Boltzmann equation at a constant relaxation time, on r²SCAN's bands with spin–orbit coupling", "program": "The DFT code and BoltzTraP2 26.3.1", "known_error": "In our only tests with gaps over 1 eV in r²SCAN, on three oxides and TiCoSb, whose gaps reach 2.2 eV, it fell short of all 14 measured coefficients, typically by a third."}, "notes": ["BoltzTraP2 interpolated the bands from 77 k-points that symmetry leaves distinct, and misses further points near the edges by about 4 meV.", "Each mass is that of one parabolic band with as many electrons and the same conductivity or Seebeck coefficient.", "The values without an axis are for grains of all orientations side by side.", "While one sign of carrier conducts, the coefficient depends on how the relaxation time changes with energy, and not on its length. The second set of values has scattering in proportion to the density of states, which in doped crystals missed measurements by more, nearly always falling short, and sometimes had the wrong sign.", "The highest power factor is sought among the dopings of 10¹⁷ to 10²¹ per cm³ that give the coefficient the carriers' own sign, and leave the Fermi level within 0.5 eV of the gap.", "Doping only moves the Fermi level in the static crystal's bands, which is crude at 10²¹ per cm³. Phonon drag and polarons are left out, and whether the crystal can be so doped or so heated isn't calculated.", "The remaining notes are on the crystal's structure and ground state.", "The gap in r²SCAN is typically 20 to 30% too narrow, by our tests."], "caution": "Some of these results are doubtful; see the notes after them.", "values": {"net_doping_per_cm3": [1e+18, 1e+19, 1e+20, 1e+21], "seebeck_coefficient_microvolt_per_K": {"300 K": [-365, -178, -52, null], "600 K": [-455, -261, -98, null], "900 K": [-509, -313, -136, null]}, "seebeck_coefficient_with_scattering_by_density_of_states_microvolt_per_K": {"300 K": [-315, -137, -31, null], "600 K": [-405, -214, -63, null], "900 K": [-457, -262, -92, null]}, "seebeck_coefficient_by_axis_microvolt_per_K": {"a": {"300 K": [-364, -178, -52, null], "600 K": [-455, -261, -98, null], "900 K": [-508, -312, -136, null]}, "c": {"300 K": [-365, -178, -52, null], "600 K": [-456, -262, -99, null], "900 K": [-510, -314, -138, null]}}, "conductivity_over_relaxation_time_1e18_per_ohm_m_s": {"300 K": [0.075, 0.74, 6.9, null], "600 K": [0.072, 0.72, 6.8, null], "900 K": [0.07, 0.69, 6.6, null]}, "conductivity_over_relaxation_time_by_axis_1e18_per_ohm_m_s": {"a": {"300 K": [0.074, 0.74, 6.8, null], "600 K": [0.071, 0.71, 6.7, null], "900 K": [0.069, 0.68, 6.5, null]}, "c": {"300 K": [0.077, 0.76, 7.1, null], "600 K": [0.074, 0.74, 7.0, null], "900 K": [0.072, 0.72, 6.8, null]}}, "fermi_level_above_the_conduction_band_bottom_eV": {"300 K": [-0.04, 0.03, 0.2, null], "600 K": [-0.14, -0.01, 0.19, null], "900 K": [-0.27, -0.08, 0.17, null]}, "conductivity_mass_in_electron_masses": {"300 K": [0.37, 0.38, 0.41, null], "600 K": [0.39, 0.39, 0.42, null], "900 K": [0.4, 0.41, 0.43, null]}, "seebeck_mass_in_electron_masses": {"300 K": [0.37, 0.37, 0.38, null], "600 K": [0.37, 0.37, 0.38, null], "900 K": [0.38, 0.38, 0.38, null]}, "highest_power_factor_over_relaxation_time_1e10_W_per_m_K2_s": {"300 K": 2.5, "600 K": 6.9, "900 K": 12}, "doping_at_that_power_factor_per_cm3": {"300 K": 2e+19, "600 K": 5e+19, "900 K": 1e+20}, "seebeck_coefficient_at_that_power_factor_microvolt_per_K": {"300 K": -130, "600 K": -135, "900 K": -139}, "gap_of_these_bands_eV": 3.74}, "structure": {"cell": {"a": 9.895, "c": 12.044}, "sites": [["Sr", "6a", 0, 0, 0.25], ["Sr", "18e", 0.3597, 0, 0.25], ["Sn", "6b", 0, 0, 0], ["O", "36f", 0.0275, 0.1851, 0.3987]], "relaxed_in": "r²SCAN", "starting_structure": "a calculated one from the Alexandria database"}, "ground_state": {"method": "r²SCAN", "program": "dft", "energy_above_hull_meV_per_atom": 25, "magnetic_order": "none"}, "notes_on_the_results": {"notes": ["The bands have a gap of 3.74 eV, against a gap of 3.74 eV without spin–orbit coupling.", "Within 0.3 eV of their bottom, the conduction bands have minima at Γ (one valley).", "A null Seebeck coefficient at one doping is where the Fermi level would lie over 0.5 eV beyond the gap, which wasn't calculated."]}, "run_times": {"this_property": ["r²SCAN+SOC single point with band energies, 3 runs (22 atoms, 32 k-points): from 17 s (bands at 16 k-points) to 42 s (bands at 79 k-points) on 16 vCPUs (AMD EPYC), summing to 78 s.", "BoltzTraP2, band interpolation and Boltzmann transport (22 atoms, 24 bands, 77 irreducible k-points): 6 s on 4 vCPUs (AMD EPYC).", "BoltzTraP2, band interpolation and search for valleys (22 atoms, 24 bands, 77 irreducible k-points): 3 s on 4 vCPUs (AMD EPYC).", "Together these used 21 vCPU-minutes."]}}